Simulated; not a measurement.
{"formula": "V4Co5Sb5", "space_group": "I-4", "property": "surface energy and band edges", "of": {"face": "(1 1 0)", "terminations": ["Sb, with Co at 0.69 Å beneath it as cut", "Co, with VSb at 0.58 Å beneath it as cut"]}, "method": {"name": "r²SCAN on a slab, with HSE06 for the band edges that are marked so", "program": "dft", "known_error": "In our tests on ten faces, ionisation energies were on average 0.4 eV off in HSE06 and 0.8 in r²SCAN, and up to 1.1 and 1.7 too low (MgO), and seven faces' affinities 0.3 and 0.4 eV off on average, and up to 0.9 and 1.2; the surface energy is untested."}, "notes": ["The slab has no spin, so any moment that Co would take up at the face is left out.", "The band edges given are the crystal's own.", "The surface stress is rough: in our test on one face of a metal, it went from 0.8 to 1.9 N/m with the mesh and the thickness.", "The cut breaks 10.9 Co–Sb (2.48 to 2.52 Å), 10.9 V–Sb (2.84 to 2.93 Å) and 5.5 V–Co (2.43 Å) bonds per nm², for the two new faces together.", "The slab's two sides differ, so its energy and stress are their means, and any pair of numbers is in the order of the terminations.", "The slab is bare and stoichiometric. A learned potential (PET-OMat) chose its cut and starting positions, from which r²SCAN relaxed it, with its middle held. A reconstruction may have been missed.", "The values leave out spin–orbit coupling."], "caution": "Some of these results are doubtful; see the notes after them.", "structure": {"cell": {"a": 9.026, "c": 5.747}, "sites": [["V", "8g", 0.0972, 0.2005, 0.2585], ["Co", "2a", 0, 0, 0], ["Co", "8g", 0.1072, 0.7149, 0.473], ["Sb", "2c", 0, 0.5, 0.25], ["Sb", "8g", 0.0885, 0.2169, 0.7608]], "relaxed_in": "r²SCAN", "starting_structure": "a calculated one from the Open Quantum Materials Database", "slab": {"atoms": 42, "thickness_A": 19.1, "surface_cell": {"a": 5.75, "b": 7.0, "gamma": 65.8}}}, "values": {"mean_surface_energy_J_per_m2": 1.77, "ionisation_energy_eV": [4.86, 4.65], "electron_affinity_eV": [3.99, 3.78], "ionisation_energy_hse06_eV": [5.01, 4.97], "electron_affinity_hse06_eV": [3.67, 3.63], "work_function_eV": [4.47, 4.26], "mean_tensile_surface_stress_averaged_over_directions_N_per_m": 1.3, "outer_atoms_move_out_from_slab_middle_A": [{"Sb": -0.05}, {"Co": -0.22}]}, "ground_state": {"method": "r²SCAN", "program": "dft", "energy_above_hull_meV_per_atom": 0, "magnetic_order": "none"}, "notes_on_the_results": {"notes": ["The slab has no gap, because its faces have states of their own or charge passes between them. Moments or a larger reconstruction could open a gap and lower the energy.", "HSE06 was run on a mesh that is coarse for a slab with no gap, so its band edges are less sure.", "Another cut of this face gives 1.74 J/m², as the mean of its two sides.", "Another cut of this face gives 1.74 J/m².", "The remaining notes are on the crystal's structure and ground state.", "Without spin–orbit coupling, a narrow gap in r²SCAN of a compound of Sb, Te, Hg or Tl can be too wide as well as too narrow."]}, "run_times": {"this_property": ["The learned potential PET-OMat, first guess at the structure, which DFT may not use (14 atoms): 10 s on 4 vCPUs (AMD EPYC).", "The learned potential PET-OMat, screening and relaxations of candidate slabs, 3 runs (at most 128 atoms): from 48 s (1 face) to 7.0 min (14 faces) on 16 vCPUs, summing to 9.3 min.", "r²SCAN single point, 28 runs: from 23 s (28 atoms, 12 k-points, cell with vacuum) to 18 min (126 atoms, 32 k-points, cell with vacuum) on 16 vCPUs (Intel Xeon), summing to 2.2 h.", "r²SCAN single point (14 atoms, 150 k-points): 81 s on 4 vCPUs (Intel Xeon).", "r²SCAN relaxation in a fixed cell, 16 runs (cell with vacuum): from 56 s (28 atoms, 16 k-points, 6 steps) to 17 min (126 atoms, 18 k-points, 5 steps) on 16 vCPUs (Intel Xeon), summing to 1.9 h.", "HSE06 single point with band energies (14 atoms, 81 k-points, bands at 4 k-points): 69 s on 16 vCPUs (Intel Xeon).", "r²SCAN single point with band energies, 2 runs (14 atoms, bands at 1 k-point): 21 s (81 k-points) and 24 s (5×5×5 k-mesh) on 4 vCPUs (Intel Xeon).", "r²SCAN single point with band energies, 2 runs (84 atoms, 15 k-points, cell with vacuum): 4.8 min (bands at 18 k-points) and 11 min (bands at 17 k-points) on 16 vCPUs (Intel Xeon).", "HSE06 single point, 3 runs (cell with vacuum): from 2.3 min (28 atoms, 12 k-points) to 10 min (56 atoms, 6 k-points) on 16 vCPUs (Intel Xeon), summing to 22 min.", "Together these used 77 vCPU-hours.", "These runs were for 6 cuts of its faces together."]}}